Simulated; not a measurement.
{"formula": "Ca2NiCuN", "space_group": "P4/mmm", "property": "electric field gradients and quadrupole couplings", "method": {"name": "r²SCAN", "program": "our DFT code", "known_error": "In our tests on 74 crystals, none a known magnet or with a U, 83 quadrupole couplings lay typically 10% from the measured ones, but small ones can be far off, and in four salts with nearly degenerate d orbitals Fe's Mössbauer splittings were mostly 1.6 to 3 times too large."}, "notes": ["The gradients are for atoms at rest. Vzz is the tensor's principal value of largest size. A coupling is the size of eQVzz/h, for the isotope's tabulated quadrupole moment Q (Stone, IAEA, INDC(NDS)-0833, 2021).", "The gradient at Ni is less sure than the known error says. In our repeats of gradients over 0.3 × 10²¹ V/m² that passed our other checks, our DFT code's and VASP's sizes differed by over a quarter at 17 of 48 sites of Ni and 12 of 44 of Ir, against 4% of all others.", "The gradients are those of the magnetic state, whose order, uneven filling of the orbitals or slight distortion can give a site a gradient or an asymmetry that the structure's symmetry forbids. Where it makes a site's atoms differ, the largest is given. An NQR line leaves out the hyperfine field of that order, which would split it."], "caution": "Some of these results are doubtful; see the notes after them.", "structure": {"cell": {"a": 4.935, "c": 3.576}, "sites": [["Ca", "2e", 0, 0.5, 0.5], ["Ni", "1a", 0, 0, 0], ["Cu", "1c", 0.5, 0.5, 0], ["N", "1b", 0, 0, 0.5]], "relaxed_in": "r²SCAN", "starting_structure": "a calculated one from the Alexandria database"}, "values": {"sites": {"Ca": {"Vzz_1e21_V_per_m2": -6.19, "asymmetry": 0.0, "isotope": "43Ca", "quadrupole_coupling_size_MHz": 6.11, "highest_NQR_line_MHz": 1.31}, "Ni": {"Vzz_1e21_V_per_m2": -3.06, "asymmetry": 0.0, "isotope": "61Ni", "quadrupole_coupling_size_MHz": 12.0, "highest_NQR_line_MHz": 6.0}, "Cu": {"Vzz_1e21_V_per_m2": -1.87, "asymmetry": 0.0, "Vzz_axis": "along c", "isotope": "63Cu", "quadrupole_coupling_size_MHz": 9.94, "highest_NQR_line_MHz": 4.97}, "N": {"Vzz_1e21_V_per_m2": -0.39, "asymmetry": 0.0, "isotope": "14N", "quadrupole_coupling_size_MHz": 0.191, "highest_NQR_line_MHz": 0.143}}}, "ground_state": {"method": "r²SCAN", "program": "our DFT code", "energy_above_hull_meV_per_atom": 111, "magnetic_order": "antiferromagnetic"}, "notes_on_the_results": {"notes": ["At Cu, a coarser mesh of k-points changes the gradient by 7%.", "By Löwdin's projections, Cu's d orbitals hold 9.82 electrons, and dxy + dx²−y² − (dxz + dyz)/2 − dz² is +0.02, with z along the axis of Vzz. These counts move charge from anions to cations, so they compare only between sites with like neighbours, and to about 0.03 electron. A positive imbalance makes Vzz more positive, but uneven p orbitals, which aren't counted, often outweigh it.", "At Ca, Ni and N, a coarser mesh of k-points may change the gradient by up to a quarter, or by 0.04 × 10²¹ V/m² where it is small.", "The remaining notes are on the crystal's structure and ground state.", "DFT often gives a metal weak moments that the real one lacks, so this one's may not be real."]}, "run_times": {"this_property": ["Our DFT code, r²SCAN single point with electric field gradients, 2 runs (10 atoms, spin-polarised): 17 s (1,078 k-points) and 37 s (2,268 k-points) on 16 vCPUs (AMD EPYC).", "Our DFT code, r²SCAN single point (10 atoms, 504 k-points, spin-polarised): 34 s on 4 vCPUs (AMD EPYC).", "Together these used 17 vCPU-minutes."]}}